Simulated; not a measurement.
{"formula": "MoCr5Si2", "space_group": "P-4m2", "property": "magnetic ordering temperature, exchange couplings and magnons", "method": {"name": "r²SCAN linear response, with a classical Monte Carlo", "program": "The DFT code and UppASD 6.0.2"}, "notes": ["The spins are turned slightly, with all the electrons free to relax, and the energy is mapped on E = −Σ J e·e over pairs of unit vectors, so a positive J favours parallel spins.", "The response is on a k-mesh of 1,024 points, with 92 empty bands and a smearing of 0.1 eV.", "The model leaves out anisotropy, which can hold a collinear order against a small gain.", "The Curie–Weiss temperature is much rougher than an ordering temperature, and can have the wrong sign where couplings compete.", "A coupling's neighbours are the number of such pairs that an atom of its first site has, on average.", "An element's sites are numbered as they come in the structure.", "The remaining notes are on the crystal's structure and ground state.", "r²SCAN puts the magnetic metals Cr, Fe and Co too low in energy beside many of their compounds, so one that has been made can seem unstable, most of all where that element is among its competing phases.", "r²SCAN can give a metal moments that are too large, or that the real one lacks, and can choose the wrong order."], "caution": "Some of these results are doubtful; see the notes after them.", "values": {"neel_temperature_K": null, "mean_field_temperature_K": null, "curie_weiss_temperature_K": -1350, "model_keeps_the_order": false, "magnon_bandwidth_meV": null, "mean_spins_with_what_they_induce_μB": {"Cr2": 0.89}, "chief_couplings": [{"pair": "Cr2–Cr2", "distance_Å": 2.26, "neighbours": 1, "spins": "opposed", "J_meV": -138.0}, {"pair": "Cr2–Cr2", "distance_Å": 2.32, "neighbours": 1, "spins": "opposed", "J_meV": -103.2}, {"pair": "Cr2–Cr2", "distance_Å": 2.82, "neighbours": 4, "spins": "half opposed", "J_meV": -26.3}, {"pair": "Cr2–Cr2", "distance_Å": 4.31, "neighbours": 8, "spins": "half opposed", "J_meV": {"from": -3.6, "to": -2.4}}, {"pair": "Cr2–Cr2", "distance_Å": 4.58, "neighbours": 2, "spins": "parallel", "J_meV": 8.3}, {"pair": "Cr2–Cr2", "distance_Å": 4.58, "neighbours": 2, "spins": "parallel", "J_meV": -2.7}, {"pair": "Cr2–Cr2", "distance_Å": 5.4, "neighbours": 2, "spins": "opposed", "J_meV": -3.8}, {"pair": "Cr2–Cr2", "distance_Å": 5.4, "neighbours": 2, "spins": "parallel", "J_meV": -0.1}]}, "structure": {"cell": {"a": 4.583, "c": 4.637}, "sites": [["Mo", "1a", 0, 0, 0], ["Cr", "1d", 0, 0, 0.5], ["Cr", "4k", 0.253, 0.5, 0.2491], ["Si", "2g", 0, 0.5, 0.7394]], "relaxed_in": "r²SCAN", "starting_structure": "a calculated one from the Open Quantum Materials Database"}, "ground_state": {"method": "r²SCAN", "program": "dft", "energy_above_hull_meV_per_atom": 43, "magnetic_order": "antiferromagnetic"}, "notes_on_the_results": {"notes": ["With all its spins parallel, the crystal lies 30 meV per spin above this order in r²SCAN, which is far less than in the model. So its spins don't follow the model, and none of these values can be relied on.", "In this calculation it is a metal.", "All of one atom's couplings add up to: Cr2 +270 meV. In such a sum each counts as positive where it favours this order. The model fades them out between 7 and 14 Å, and each sum is of the faded ones, though the chief couplings are given whole. Pairs that the crystal's symmetry relates have different couplings in this order, which no Heisenberg model on a rigid lattice would give. The couplings are therefore averaged for all but the magnons, and then add up to: Cr2 +256 meV. In the model, parallel spins lie 302 meV per spin above this order, with the structure held.", "Cooled in UppASD, the model ends in a spiral or canted state, 6.2 meV per spin below this order. That gain is 4.6% of the cooled state's energy. In that state the Cr2–Cr2 pairs at 2.82 Å that are opposed in this order have a mean cosine of 0.00, and the Cr2–Cr2 pairs at 2.82 Å that are parallel in this order have a mean cosine of 0.00.", "In a classical Monte Carlo (UppASD) the cooled state orders at 204 K, against 1040 K in mean field. Since that state isn't the collinear order that was calculated, neither of its temperatures is given as a value. Couplings from small turns may not hold so far from the calculated order, so they suggest only that turning some spins would lower it. Moments this small change their size as they turn, which the model leaves out, so the temperatures may be wrong by a factor of two or more.", "The remaining notes are on the crystal's structure and ground state.", "In its magnetic order, a distortion strains the crystal by up to 0.2%, which is averaged out in the structure that is given."]}, "run_times": {"this_property": ["r²SCAN single point (8 atoms, 144 k-points, spin-polarised, light settings): 12 s on 4 vCPUs (AMD EPYC).", "r²SCAN single point with exchange couplings (8 atoms, 1,024 k-points, spin-polarised): 57 min on 16 vCPUs (AMD EPYC).", "UppASD, classical Heisenberg Monte Carlo temperature scan with the model's ground state and spin waves (4 spins and 936 couplings per cell, supercells of some thousands of spins): 27 s on 16 vCPUs (AMD EPYC).", "Together these used 15 vCPU-hours."]}}